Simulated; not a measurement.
{"fragment": "CHCHCHC", "formula": "C4H3", "face": "hexagonal MoSi₂(10-11)", "about": "Part of a network of reactions for the thermal atomic layer deposition of MoSi2 on itself. The slab was cut from the crystal at rev-vdW-DF2's lattice (a = 4.612, c = 6.600 Å), and is 6.8 Å thick, with its lowest 45% of atoms held and Si outermost. In rev-vdW-DF2 it had the lowest surface energy, by only 0.7%, of 24 endings of 6 low-index faces that aren't polar, each in its smallest cell, at chemical potentials midway between those of the film's equilibria with its two neighbouring solids. In rev-vdW-DF2's tests of this slab with Cl, CO and an adatom, a finer k-mesh than the energies' moved an energy of adsorption by up to 0.02 eV (1.5%), a wider cell (where the site was the same) by 0.02 eV (1.3%), and more held layers by 0.03 eV (2.0%), where the percentages are of those energies' mean size. The solid MoSi2 of a cycle's reactions is the usual form, against which this one's static energy is +0.028 eV an atom in rev-vdW-DF2. The film is taken to be this form of the crystal, though it may grow in another, or be amorphous.", "method": "Plane-wave PAW DFT. rev-vdW-DF2 made the structures and vibrations, from starts that learned potentials proposed, and r²SCAN+rVV10, optB88-vdW and RPBE are single points on those structures. optB88-vdW is close kin to rev-vdW-DF2, so their agreement shows little, and RPBE has no dispersion, so it binds large fragments too weakly. A star marks what is adsorbed. Each fragment is alone in its cell on a clean face, where a film that grows is crowded and rough. Energies are electronic, with no zero-point energy unless they say so. The slab is Mo18Si42, with its lowest 27 atoms held, in a cell of 1.07 nm² by 22.5 Å, with a dipole correction. Its k-mesh is 2×2 shifted for structures and 3×3 for energies, which are extrapolated from a Gaussian smearing of 0.2 eV. Each energy had a search for lower electronic states. rev-vdW-DF2's also tested for a magnet, and the other methods have spin only where it found one. Free molecules and solids were relaxed in rev-vdW-DF2 too, in cells and meshes of their own, and each method has one cutoff for them and the slab. Atoms count as bonded within 1.22 times the sum of their covalent radii plus 0.1 Å, and hollows of different stacking aren't told apart. Wavenumbers are with the slab held still, so by the reduced mass the stretch of a bond to one of its atoms is too low, by up to about half where that atom is much the lighter.", "search": "The learned potential PET-MAD relaxed 112 starts, which were made by docking it at random sites. It then tried 64 changes to the lowest. Another learned potential relaxed 144 more starts. DFT relaxed 5 of the proposed structures.", "known_errors": ["Against 9 binding energies of H, O and small molecules on Ru, Rh and Ir, derived from measurements, the mean absolute error was 0.33 eV (29% of the mean size) in rev-vdW-DF2, 0.49 (43%) in r²SCAN+rVV10, 0.33 (29%) in optB88-vdW and 0.29 (25%) in RPBE. In rev-vdW-DF2, all of them were too strong. RPBE's error is mostly that of NH₃ and two alkanes, which it binds too weakly or not at all. In rev-vdW-DF2, 7 differences between them of over 0.2 eV (0.61 on average) were 25% off, and 100% had the right sign. So rev-vdW-DF2 missed our pass mark (0.2 eV and 25%, with differences under 50% off and 85% right in sign). Trends between faces are barely tested. No measured case had a halogen, a precursor or a large ligand, or was on Mo or a compound.", "A random 75 early fragments were searched again, about three times as hard and from another seed. In rev-vdW-DF2 that found a state over 0.1 eV lower (3% of a mean formation energy) in 6 of them, by at most 0.8 eV. The larger ones among them had had about 50 to 65 starts on PET-MAD, where later ones have 112."], "first_starts_that_became_something_else_on_PET-MAD": {"cyclo[CCHCHCH]*": 2, "CHCHCCH*": 1, "cyclo[CCH(CH)CH]*": 1}, "formation_energy_eV": {"reaction": "4 CH4(g) → CHCHCHC* + 6.5 H2(g)", "rev-vdW-DF2": 4.3, "r²SCAN+rVV10": 4.78, "optB88-vdW": 4.36, "RPBE": 5.67, "range": "1.37 eV, 29% of their mean size (0.48 eV without RPBE)", "signs": "agree"}, "in_rev-vdW-DF2": {"bonded": "C to 1 Mo and 2 Si; C to 1 Mo (×2); C to 2 Si", "bonds_to_the_slab_Å": {"C1–Si(s)": [1.85, 1.9], "C1–Mo(s)": [2.3], "C2–Mo(s)": [2.33], "C4–Mo(s)": [2.65], "C6–Si(s)": [1.91, 1.94]}, "own_bonds_Å": {"C1–C2": 1.43, "C2–H3": 1.09, "C2–C4": 1.44, "C4–H5": 1.1, "C4–C6": 1.51, "C6–H7": 1.1}, "bader_charge_e": -2.86, "bader_charges_e": {"C1": -1.52, "C2": -0.12, "H3": 0.06, "C4": -0.13, "H5": 0.05, "C6": -1.23, "H7": 0.04}, "work_function_eV": {"clean": 5.07, "with_it": 4.46}, "d_band_centre_of_the_bonded_atoms_when_clean_eV": -0.1, "largest_move_of_a_slab_atom_Å": 0.52, "wavenumbers_cm-1": "181 269 352 425 473 526 584 659 789 803 844 887 947 1062 1104 1153 1292 1333 2936 3021 3059", "poses_and_their_eV_above_it_on_the_structures_mesh": [["C to 1 Mo and 2 Si; C to 1 Mo (×2); C to 2 Si", 0.0], ["C to 1 Mo and 3 Si; C to 2 Si", 0.19], ["C to 1 Mo and 2 Si; C to 1 Mo; C to 1 Si; C to 2 Si", 0.22], ["C to 1 Mo and 3 Si; C to 2 Si", 0.26]], "structure_Å": "C1 0.00 0.00 0.57; C2 -1.24 -0.29 1.21; H3 -1.47 -1.24 1.71; C4 -2.17 0.81 1.22; H5 -3.15 0.64 1.68; C6 -1.60 2.20 1.19; H7 -1.46 2.59 2.21; Mo(s) -1.55 -0.34 -1.09; Si(s) 1.04 -1.10 -0.50; Si(s) 0.02 1.86 0.19; Si(s) -2.27 3.48 -0.07"}, "run_times": ["a search for a fragment's poses with the learned potential PET-MAD (67 atoms): 369 s on 16 vCPUs (Intel Xeon).", "relaxations with a learned potential, and not DFT (67 atoms): 19 s on one shared H100.", "rev-vdW-DF2 relaxation of a slab, 6 runs (60 to 67 atoms): 32 to 215 s each on 16 vCPUs (AMD EPYC, Intel Xeon).", "rev-vdW-DF2 single point on a slab, with a search for lower electronic states, 3 runs (60 to 67 atoms): 17 to 202 s each on 16 vCPUs (AMD EPYC).", "r²SCAN+rVV10 single point on a slab, with a search for lower electronic states, 2 runs (60 to 67 atoms): 61 to 311 s each on 16 vCPUs (AMD EPYC, Intel Xeon).", "optB88-vdW single point on a slab, with a search for lower electronic states, 2 runs (60 to 67 atoms): 54 to 101 s each on 16 vCPUs (Intel Xeon).", "RPBE single point on a slab, with a search for lower electronic states, 2 runs (60 to 67 atoms): 22 to 34 s each on 16 vCPUs (AMD EPYC, Intel Xeon).", "rev-vdW-DF2 force constants of an adsorbate by finite differences in the DFT code, 2 runs (67 atoms): 215 to 300 s each on 16 vCPUs (AMD EPYC)."]}